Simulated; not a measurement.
{"formula": "C15H14BrN", "space_group": "Cc", "property": "electric field gradients and quadrupole couplings", "method": {"name": "r²SCAN+rVV10", "program": "dft", "known_error": "In our tests on 74 crystals, 83 quadrupole couplings of various elements lay typically 10% from the measured ones, and within 25% four times in five, though small ones can be far off."}, "notes": ["The gradients are for atoms at rest. Vzz is the tensor's principal value of largest size. A coupling is the size of eQVzz/h, for the isotope's tabulated quadrupole moment Q (Stone, IAEA, INDC(NDS)-0833, 2021). A site's number counts its element's sites in the structure's order.", "Our tests had no ²H, and no ¹⁴N in a molecule. Where water or a CH₃, NH₃ or NH₄ group turns, a measured coupling is an average, and can be far smaller.", "The remaining notes are on the crystal's structure and ground state.", "In a crystal of molecules, the gap in r²SCAN+rVV10 was typically 35 to 45% narrower than by G₀W₀ in our tests."], "caution": "Some of these results are doubtful; see the notes after them.", "structure": {"cell": {"a": 7.201, "b": 15.108, "c": 11.452, "beta": 97.48}, "sites": [["C", "4a", 0, 0.0094, 0], ["C", "4a", 0.0033, 0.0823, 0.5129], ["C", "4a", 0.0432, 0.4497, 0.9098], ["C", "4a", 0.0508, 0.3616, 0.876], ["C", "4a", 0.0751, 0.141, 0.4235], ["C", "4a", 0.3606, 0.4723, 0.677], ["C", "4a", 0.3661, 0.4368, 0.1936], ["C", "4a", 0.3846, 0.0144, 0.215], ["C", "4a", 0.3928, 0.1024, 0.1828], ["C", "4a", 0.4248, 0.3357, 0.5643], ["C", "4a", 0.4288, 0.4342, 0.5803], ["C", "4a", 0.4378, 0.3809, 0.1129], ["C", "4a", 0.461, 0.0104, 0.828], ["C", "4a", 0.4769, 0.1654, 0.2624], ["C", "4a", 0.4882, 0.2583, 0.2308], ["H", "4a", 0.053, 0.1953, 0.1081], ["H", "4a", 0.0479, 0.1976, 0.8022], ["H", "4a", 0.0539, 0.0376, 0.9238], ["H", "4a", 0.1021, 0.4706, 0.9973], ["H", "4a", 0.1166, 0.3134, 0.9387], ["H", "4a", 0.1324, 0.1023, 0.3564], ["H", "4a", 0.1828, 0.1863, 0.4639], ["H", "4a", 0.3069, 0.3065, 0.6017], ["H", "4a", 0.3006, 0.4307, 0.7395], ["H", "4a", 0.3073, 0.4078, 0.2672], ["H", "4a", 0.3192, 0.0343, 0.6534], ["H", "4a", 0.3354, 0.1231, 0.0951], ["H", "4a", 0.4115, 0.3177, 0.4713], ["H", "4a", 0.4614, 0.318, 0.8796], ["N", "4a", 0.4358, 0.2888, 0.1273], ["Br", "4a", 0.4578, 0.1321, 0.87]], "relaxed_in": "r²SCAN+rVV10", "starting_structure": "a measured one from the Crystallography Open Database"}, "values": {"sites": {"C1": {"Vzz_1e21_V_per_m2": 2.4, "asymmetry": 0.23}, "C2": {"Vzz_1e21_V_per_m2": 2.66, "asymmetry": 0.31}, "C3": {"Vzz_1e21_V_per_m2": 2.73, "asymmetry": 0.27}, "C4": {"Vzz_1e21_V_per_m2": 3.07, "asymmetry": 0.08}, "C5": {"Vzz_1e21_V_per_m2": 0.69, "asymmetry": 0.83}, "C6": {"Vzz_1e21_V_per_m2": 2.69, "asymmetry": 0.14}, "C7": {"Vzz_1e21_V_per_m2": 2.59, "asymmetry": 0.26}, "C8": {"Vzz_1e21_V_per_m2": 2.75, "asymmetry": 0.27}, "C9": {"Vzz_1e21_V_per_m2": 3.3, "asymmetry": 0.1}, "C10": {"Vzz_1e21_V_per_m2": 0.61, "asymmetry": 0.33}, "C11": {"Vzz_1e21_V_per_m2": 2.81, "asymmetry": 0.35}, "C12": {"Vzz_1e21_V_per_m2": -2.38, "asymmetry": 0.62}, "C13": {"Vzz_1e21_V_per_m2": -3.62, "asymmetry": 0.54}, "C14": {"Vzz_1e21_V_per_m2": 2.56, "asymmetry": 0.28}, "C15": {"Vzz_1e21_V_per_m2": 3.39, "asymmetry": 0.16}, "H1": {"Vzz_1e21_V_per_m2": 2.74, "asymmetry": 0.02, "isotope": "2H", "quadrupole_coupling_size_MHz": 0.189, "highest_NQR_line_MHz": 0.143}, "H2": {"Vzz_1e21_V_per_m2": 2.59, "asymmetry": 0.07, "isotope": "2H", "quadrupole_coupling_size_MHz": 0.179, "highest_NQR_line_MHz": 0.137}, "H3": {"Vzz_1e21_V_per_m2": 2.84, "asymmetry": 0.08, "isotope": "2H", "quadrupole_coupling_size_MHz": 0.196, "highest_NQR_line_MHz": 0.151}, "H4": {"Vzz_1e21_V_per_m2": 2.82, "asymmetry": 0.07, "isotope": "2H", "quadrupole_coupling_size_MHz": 0.195, "highest_NQR_line_MHz": 0.15}, "H5": {"Vzz_1e21_V_per_m2": 2.8, "asymmetry": 0.06, "isotope": "2H", "quadrupole_coupling_size_MHz": 0.193, "highest_NQR_line_MHz": 0.148}, "H6": {"Vzz_1e21_V_per_m2": 2.8, "asymmetry": 0.03, "isotope": "2H", "quadrupole_coupling_size_MHz": 0.194, "highest_NQR_line_MHz": 0.147}, "H7": {"Vzz_1e21_V_per_m2": 2.82, "asymmetry": 0.03, "isotope": "2H", "quadrupole_coupling_size_MHz": 0.195, "highest_NQR_line_MHz": 0.148}, "H8": {"Vzz_1e21_V_per_m2": 2.78, "asymmetry": 0.04, "isotope": "2H", "quadrupole_coupling_size_MHz": 0.192, "highest_NQR_line_MHz": 0.146}, "H9": {"Vzz_1e21_V_per_m2": 2.88, "asymmetry": 0.06, "isotope": "2H", "quadrupole_coupling_size_MHz": 0.199, "highest_NQR_line_MHz": 0.152}, "H10": {"Vzz_1e21_V_per_m2": 2.87, "asymmetry": 0.07, "isotope": "2H", "quadrupole_coupling_size_MHz": 0.198, "highest_NQR_line_MHz": 0.152}, "H11": {"Vzz_1e21_V_per_m2": 2.86, "asymmetry": 0.07, "isotope": "2H", "quadrupole_coupling_size_MHz": 0.197, "highest_NQR_line_MHz": 0.151}, "H12": {"Vzz_1e21_V_per_m2": 2.86, "asymmetry": 0.04, "isotope": "2H", "quadrupole_coupling_size_MHz": 0.198, "highest_NQR_line_MHz": 0.15}, "H13": {"Vzz_1e21_V_per_m2": 2.84, "asymmetry": 0.04, "isotope": "2H", "quadrupole_coupling_size_MHz": 0.196, "highest_NQR_line_MHz": 0.149}, "H14": {"Vzz_1e21_V_per_m2": 2.78, "asymmetry": 0.02, "isotope": "2H", "quadrupole_coupling_size_MHz": 0.192, "highest_NQR_line_MHz": 0.145}, "N": {"Vzz_1e21_V_per_m2": -8.8, "asymmetry": 0.22, "isotope": "14N", "quadrupole_coupling_size_MHz": 4.35, "highest_NQR_line_MHz": 3.5}, "Br": {"Vzz_1e21_V_per_m2": 72.6, "asymmetry": 0.14, "Vzz_axis": "towards a neighbouring C", "isotope": "79Br", "quadrupole_coupling_size_MHz": 542, "highest_NQR_line_MHz": 272}}}, "ground_state": {"method": "r²SCAN+rVV10", "program": "dft", "energy_above_hull_meV_per_atom": 206, "magnetic_order": "none"}, "notes_on_the_results": {"notes": ["Among the atoms of Br, Vzz lies along 2 different directions.", "By Löwdin's projections, Br's p orbital along the axis of Vzz holds 1.20 electrons, and the two across it 1.94 each on average. These counts move charge from anions to cations, so they compare only between sites with like neighbours, and to about 0.03 electron. In our tests such counts followed large changes of a gradient, but not always those of about 10%.", "Where the asymmetry is near 1, Vzz's sign and axis say little.", "The remaining notes are on the crystal's structure and ground state.", "Its volume ends 8% smaller than in the measured structure from which it began. The calculation leaves out thermal and zero-point expansion."]}, "run_times": {"this_property": ["r²SCAN+rVV10 single point with electric field gradients (62 atoms, 75 k-points): 29 s on 16 vCPUs (AMD EPYC).", "r²SCAN+rVV10 single point (62 atoms, 75 k-points): 56 s on 16 vCPUs (Intel Xeon).", "Together these used 23 vCPU-minutes."]}}